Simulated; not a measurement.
{"formula": "BaReH9", "space_group": "P6_3/mmc", "property": "electric field gradients and quadrupole couplings", "method": {"name": "r²SCAN", "program": "dft", "known_error": "In our tests on 74 crystals, 83 quadrupole couplings of various elements lay typically 10% from the measured ones, and within 25% four times in five, though small ones can be far off."}, "notes": ["The gradients are for atoms at rest. Vzz is the tensor's principal value of largest size. A coupling is the size of eQVzz/h, for the isotope's tabulated quadrupole moment Q (Stone, IAEA, INDC(NDS)-0833, 2021). A site's number counts its element's sites in the structure's order. The gradients are calculated with harder PAW data than usual, which can change the gradients at elements other than Re by about a tenth.", "Spin–orbit coupling is left out, which can move the gradients at and beside Re. In our tests it moved some heavy elements' by next to nothing, and Bi's in Bi₂Se₃ by over half.", "Our tests had no ²H.", "The remaining notes are on the crystal's structure and ground state.", "The gap in r²SCAN is typically 20 to 30% too narrow, by our tests.", "With spin–orbit coupling a gap in r²SCAN is usually too narrow, so it needn't be nearer the real one than the gap without."], "values": {"sites": {"Ba": {"Vzz_1e21_V_per_m2": -3.04, "asymmetry": 0.0, "isotope": "137Ba", "quadrupole_coupling_size_MHz": 17.4, "highest_NQR_line_MHz": 8.68}, "Re": {"Vzz_1e21_V_per_m2": 3.62, "asymmetry": 0.0, "Vzz_axis": "along c", "isotope": "187Re", "quadrupole_coupling_size_MHz": 170, "highest_NQR_line_MHz": 50.9}, "H1": {"Vzz_1e21_V_per_m2": 1.36, "asymmetry": 0.23, "isotope": "2H", "quadrupole_coupling_size_MHz": 0.094, "highest_NQR_line_MHz": 0.076}, "H2": {"Vzz_1e21_V_per_m2": 1.15, "asymmetry": 0.17, "isotope": "2H", "quadrupole_coupling_size_MHz": 0.08, "highest_NQR_line_MHz": 0.063}}}, "structure": {"cell": {"a": 5.202, "c": 9.664}, "sites": [["Ba", "2a", 0, 0, 0], ["Re", "2c", "1/3", "2/3", 0.25], ["H", "6h", 0.1493, 0.2986, 0.25], ["H", "12k", 0.4672, 0.9344, 0.1262]], "relaxed_in": "r²SCAN", "starting_structure": "a calculated one from the Materials Project"}, "ground_state": {"method": "r²SCAN", "program": "dft", "energy_above_hull_meV_per_atom": 0, "magnetic_order": "none"}, "notes_on_the_results": {"notes": ["By Löwdin's projections, Re's d orbitals hold 5.98 electrons, and dxy + dx²−y² − (dxz + dyz)/2 − dz² is +0.01, with z along the axis of Vzz. These counts move charge from anions to cations, so they compare only between sites with like neighbours, and to about 0.03 electron. A positive imbalance makes Vzz more positive, but uneven p orbitals, which aren't counted, often outweigh it."]}, "run_times": {"this_property": ["r²SCAN single point with electric field gradients (22 atoms, 196 k-points, 800 eV cutoff): 16 s on 4 vCPUs (AMD EPYC).", "r²SCAN single point (22 atoms, 196 k-points): 8 s on 4 vCPUs (AMD EPYC).", "Together these used 96 vCPU-seconds."]}}